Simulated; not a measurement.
{"formula": "RuAs2", "space_group": "Pnnm", "property": "an insulator's quasiparticle gap, as photoemission measures it", "method": {"name": "G₀W₀, starting from the crystal as relaxed in r²SCAN", "program": "dft", "settings": {"start": "HSE06"}, "as_run": ["G₀W₀ from HSE06, by the DFT code, on the structure that r²SCAN relaxed in the DFT code, with the screening's full dependence on frequency and without spin–orbit coupling or phonons."], "by_quantity": ["band gap, least direct gap: G₀W₀ from HSE06"], "in_general": "One step of many-body perturbation theory corrects a starting functional's band edges for screened exchange and correlation. Excitons, phonons and spin–orbit coupling, which usually lower absorption edges, are left out. Started from r²SCAN it averaged 0.1 eV above 24 simple solids' measured gaps, and started from HSE06 0.3, scattering by 0.2. From r²SCAN, shallow filled d levels left gaps too narrow, by 1.4 eV in CuCl and 0.5 in ZnO, probably partly because our basis is incomplete. The DFT code calculates the quasiparticle levels. Our own scripts extrapolate them in plane waves and k-points, interpolate the corrections onto the crystal's denser bands, and for heavy atoms may estimate spin–orbit coupling from its effect in r²SCAN."}, "notes": ["G₀W₀ from HSE06, by the DFT code, on the structure that r²SCAN relaxed in the DFT code, with the screening's full dependence on frequency and without spin–orbit coupling or phonons."], "caution": "Some of these results are doubtful; see the notes after them.", "structure": {"cell": {"a": 5.435, "b": 6.202, "c": 3.001}, "sites": [["Ru", "2a", 0, 0, 0], ["As", "4g", 0.1708, 0.3668, 0]], "relaxed_in": "r²SCAN", "starting_structure": "a measured one from the Crystallography Open Database"}, "values": {"band_gap_by_G₀W₀_from_HSE06_in_eV": 1.04, "least_direct_gap_by_G₀W₀_from_HSE06_in_eV": 1.33, "excess_of_the_least_direct_gap_over_the_band_gap_by_G₀W₀_from_HSE06_in_eV": 0.29}, "notes_on_the_results": {"notes": ["Band gap by G₀W₀: 1.04 eV, indirect, from a point near k = (0.49, 0.49, 0.15) to a point near k = (0, 0, 0.23). The least direct gap is 1.33 eV, at a point near k = (0.02, 0.22, 0.24). Here k is in the reciprocal axes of the conventional cell.", "In HSE06, G₀W₀'s two edge states lie 0.93 eV apart. With bare exact exchange in place of HSE06's exchange and correlation they would lie 5.1 eV apart, so screening takes back 4.1 eV. The quasiparticles' weights Z are 0.81 at the top and 0.77 at the bottom.", "Convergence: 128 k-points, with the screening and the empty bands cut off at 100 eV, give an unconverged 1.22 eV. Extrapolating the mesh, from 64 and 128 points, changes that by 0.00 eV. Extrapolating the basis, by runs with harder PAW files and cutoffs of up to 400 eV on a coarser mesh, from r²SCAN, and by a remainder that is fitted to higher cutoffs in small cells, changes it by −0.18 eV. An edge lies between the mesh's points, where the correction is interpolated. The numerical error is about ±0.10 eV, mostly from interpolating between the mesh's k-points.", "Spin–orbit coupling changes r²SCAN's gap by under 0.02 eV."], "on_the_method": {"caveats": ["An edge lies between the mesh's points, where the correction is interpolated. The numerical error is about ±0.10 eV, mostly from interpolating between the mesh's k-points."], "uncertainty_of_the_calculation": {"band gap": "0.1 eV"}}}, "run_times": {"this_calculation": ["G₀W₀@HSE06 quasiparticle energies with their ground state (6 atoms, 64 k-points, 276 bands, 100 eV screening cutoff): 66 s on 4 vCPUs (AMD EPYC).", "G₀W₀@HSE06 quasiparticle energies with their ground state (6 atoms, 128 k-points, 276 bands, 100 eV screening cutoff): 45 s on 16 vCPUs (Intel Xeon).", "G₀W₀@r²SCAN quasiparticle energies with their ground state, 4 runs (6 atoms, 4 k-points): from 4 s (276 bands, 100 eV screening cutoff) to 36 s (1,884 bands, 400 eV screening cutoff) on 4 vCPUs (AMD EPYC), summing to 59 s.", "r²SCAN single point with band energies, 2 runs (6 atoms, 224 k-points): 4 s (bands at 5 k-points) and 5 s (bands at 34 k-points) on 4 vCPUs (AMD EPYC).", "r²SCAN+SOC single point with band energies (6 atoms, 160 k-points, with a search for the band edges over many further k-points): 9 s on 16 vCPUs (AMD EPYC).", "Together these used 23 vCPU-minutes."]}}